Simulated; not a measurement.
{"formula": "CaLaPS", "space_group": "R3m", "property": "surface energy and band edges", "of": {"face": "(1 1 -2 0)", "termination": "CaLaPS, with CaLaPS at 2.10 Å beneath it as cut"}, "method": {"name": "r²SCAN+rVV10 on a slab, with HSE06 for the band edges that are marked so", "program": "dft", "known_error": "In our tests on ten faces, ionisation energies were on average 0.4 eV off in HSE06 and 0.8 in r²SCAN, and up to 1.1 and 1.7 too low (MgO), and seven faces' affinities 0.3 and 0.4 eV off on average, and up to 0.9 and 1.2; the surface energy is untested."}, "notes": ["The band edges are the crystal's own, and leave out the face's states in the gap.", "The cut breaks 4.1 Ca–P (2.94 Å), 4.1 Ca–S (2.95 Å), 4.1 La–P (2.90 Å) and 4.1 La–S (3.02 Å) bonds per nm², for the two new faces together.", "The slab is bare and stoichiometric. A learned potential (PET-OMat) chose its cut and starting positions, from which r²SCAN+rVV10 relaxed it, with its middle held. A reconstruction may have been missed.", "The remaining notes are on the crystal's structure and ground state.", "The gap in r²SCAN+rVV10 is typically 20 to 30% too narrow, by our tests."], "structure": {"cell": {"a": 4.196, "c": 20.209}, "sites": [["Ca", "3a", 0, 0, 0], ["La", "3a", 0, 0, 0.4949], ["P", "3a", 0, 0, 0.7492], ["S", "3a", 0, 0, 0.2504]], "relaxed_in": "r²SCAN+rVV10", "starting_structure": "a calculated one from the Alexandria database", "slab": {"atoms": 40, "thickness_A": 21.0, "surface_cell": {"a": 7.16, "b": 7.27, "gamma": 109.8}}}, "values": {"surface_energy_J_per_m2": 1.26, "ionisation_energy_eV": 4.28, "electron_affinity_eV": 3.18, "ionisation_energy_hse06_eV": 4.45, "electron_affinity_hse06_eV": 3.01, "gap_at_face_eV": 0.74, "filled_surface_states_above_valence_top_eV": 0.36, "tensile_surface_stress_averaged_over_directions_N_per_m": 0.7, "outer_atoms_move_out_from_slab_middle_A": {"S": -0.14, "La": -0.09, "Ca": -0.24, "P": 0.04}}, "ground_state": {"method": "r²SCAN+rVV10", "program": "dft", "energy_above_hull_meV_per_atom": 77, "magnetic_order": "none"}, "run_times": {"this_property": ["The learned potential PET-OMat, first guess at the structure, which DFT may not use (4 atoms): 10 s on 4 vCPUs (AMD EPYC).", "The learned potential PET-OMat, screening and relaxations of candidate slabs, 4 runs (at most 128 atoms): from 18 s (1 face) to 2.0 min (13 faces) on 16 vCPUs (AMD EPYC), summing to 3.5 min.", "r²SCAN+rVV10 single point, 14 runs (cell with vacuum): from 18 s (28 atoms, 9 k-points) to 3.9 min (80 atoms, 12 k-points) on 16 vCPUs (Intel Xeon), summing to 15 min.", "r²SCAN+rVV10 single point, 6 runs: from 10 s (4 atoms, 135 k-points) to 91 s (4 atoms, 2,002 k-points) on 4 vCPUs (Intel Xeon), summing to 2.8 min.", "r²SCAN+rVV10 relaxation in a fixed cell, 6 runs (cell with vacuum): from 31 s (28 atoms, 9 k-points, 4 steps) to 1.9 min (56 atoms, 4 k-points, 5 steps) on 16 vCPUs (Intel Xeon), summing to 7.1 min.", "r²SCAN+rVV10 single point with band energies, 3 runs (cell with vacuum): from 79 s (40 atoms, 16 k-points, bands at 20 k-points) to 6.2 min (80 atoms, 12 k-points, bands at 17 k-points) on 16 vCPUs (Intel Xeon), summing to 12 min.", "r²SCAN+rVV10 single point with band energies, 2 runs (4 atoms, bands at 1 k-point): 6 s (64 k-points) and 8 s (196 k-points) on 4 vCPUs (Intel Xeon).", "HSE06 single point with band energies (4 atoms, 196 k-points, bands at 1 k-point): 10 s on 16 vCPUs (Intel Xeon).", "HSE06 single point, 3 runs (cell with vacuum): from 2.8 min (56 atoms, 4 k-points) to 3.0 min (28 atoms, 9 k-points) on 16 vCPUs (Intel Xeon), summing to 8.8 min.", "Together these used 13 vCPU-hours.", "These runs were for 5 cuts of its faces together."]}}